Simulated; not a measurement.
{"series": "The ions of ZrOFₙ, in the gas", "what_changes": "the number of F ligands, n", "about": "These values are gathered from the members' own records, and the series may have further members that aren't given here. A pair of members is compared in the methods that have both. The methods disagree on it if two put it in opposite orders, each by more than any stated margin, and it's otherwise too close to tell if one is within that margin. Signs are counted likewise. A percentage is null where the mean size is within the margin. Agreement between methods doesn't show that they're right.", "quantities": [{"quantity": "the vertical ionisation energy, in eV", "methods_and_checks": ["Single points in PySCF, in a triple-zeta basis with diffuse functions (quadruple zeta for CCSD(T)), on ωB97X-D3(BJ) structures, with a shared spin–orbit shift and, unless the value is vertical, zero-point energy. A member may never have been made. The check that follows covers only the members that are marked as within it. On 24 measured vertical ionisation energies of transition metals' compounds (d⁰ and d¹⁰ halides and oxides, metallocenes and two carbonyls), ωB97M-V is off by a mean of 0.22 eV (2.3%), which passes the limit of 5% that was set beforehand, as do its trends."], "members": [{"member": "ZrO", "note": "The methods disagree on the spin of ZrO: the triplet is lower in PBE0-D3(BJ) and r²SCAN-D4, by up to 0.09 eV. The relaxed ZrO is taken as the singlet in every method. The lowest state of ZrO⁺ at the neutral's structure differs from the neutral's by more than one electron's orbital, so a spectrum's first strong band may be another's. Its own record has more doubts.", "ωB97M-V": 6.7, "PBE0-D3(BJ)": 6.73, "r²SCAN-D4": 6.78, "B2GP-PLYP-D3(BJ)": 6.75, "CCSD(T)": 6.88}, {"member": "ZrOF", "ωB97M-V": 7.2, "PBE0-D3(BJ)": 7.31, "r²SCAN-D4": 7.26, "B2GP-PLYP-D3(BJ)": 7.19, "CCSD(T)": 7.2}, {"member": "ZrOF2", "ωB97M-V": 11.34, "PBE0-D3(BJ)": 11.23, "r²SCAN-D4": 11.13, "B2GP-PLYP-D3(BJ)": 11.61, "CCSD(T)": 11.61}], "agreement": {"margin": 0.05, "all methods": {"on_each_member's_sign": {"agree": 3, "disagree": 0}, "on_each_pair's_order": {"agree": 3, "disagree": 0}}, "PBE0-D3(BJ) against ωB97M-V": {"on_each_member's_sign": {"agree": 3, "disagree": 0}, "on_each_pair's_order": {"agree": 3, "disagree": 0}, "mean_difference": 0.01, "mean_absolute_difference_as_percent_of_the_mean_size": 1.0, "mean_absolute_difference_in_changes_between_members_as_percent_of_their_mean_size": 4.7}, "r²SCAN-D4 against ωB97M-V": {"on_each_member's_sign": {"agree": 3, "disagree": 0}, "on_each_pair's_order": {"agree": 3, "disagree": 0}, "mean_difference": -0.0233, "mean_absolute_difference_as_percent_of_the_mean_size": 1.4, "mean_absolute_difference_in_changes_between_members_as_percent_of_their_mean_size": 6.2}, "B2GP-PLYP-D3(BJ) against ωB97M-V": {"on_each_member's_sign": {"agree": 3, "disagree": 0}, "on_each_pair's_order": {"agree": 3, "disagree": 0}, "mean_difference": 0.103, "mean_absolute_difference_as_percent_of_the_mean_size": 1.3, "mean_absolute_difference_in_changes_between_members_as_percent_of_their_mean_size": 6.0}, "CCSD(T) against ωB97M-V": {"on_each_member's_sign": {"agree": 3, "disagree": 0}, "on_each_pair's_order": {"agree": 3, "disagree": 0}, "mean_difference": 0.15, "mean_absolute_difference_as_percent_of_the_mean_size": 1.8, "mean_absolute_difference_in_changes_between_members_as_percent_of_their_mean_size": 5.8}}}, {"quantity": "the adiabatic ionisation energy, in eV", "methods_and_checks": ["Single points in PySCF, in a triple-zeta basis with diffuse functions (quadruple zeta for CCSD(T)), on ωB97X-D3(BJ) structures, with a shared spin–orbit shift and, unless the value is vertical, zero-point energy. A member may never have been made. Each ion has the lowest form that any start reached. Other isomers weren't searched for, and may lie lower. The check that follows covers only the members that are marked as within it. On 23 measured adiabatic ionisation energies of transition metals' compounds (small oxides, carbonyls, Cp compounds and three monofluorides), ωB97M-V is off by a mean of 0.22 eV (2.9%), which passes the limit of 5% that was set beforehand, as do its trends."], "members": [{"member": "ZrO", "note": "It's within the check. The methods disagree on the spin of ZrO: the triplet is lower in PBE0-D3(BJ) and r²SCAN-D4, by up to 0.09 eV. The relaxed ZrO is taken as the singlet in every method. In ωB97M-V, ZrO is a mixture of spins (⟨S²⟩ is 0.49, against 0.00 for a pure singlet), and no energy is corrected for that.", "ωB97M-V": 6.68, "PBE0-D3(BJ)": 6.71, "r²SCAN-D4": 6.77, "B2GP-PLYP-D3(BJ)": 6.76, "CCSD(T)": 6.89}, {"member": "ZrOF", "ωB97M-V": 7.1, "PBE0-D3(BJ)": 7.21, "r²SCAN-D4": 7.19, "B2GP-PLYP-D3(BJ)": 7.17, "CCSD(T)": 7.16}, {"member": "ZrOF2", "ωB97M-V": 10.46, "PBE0-D3(BJ)": 10.38, "r²SCAN-D4": 10.32, "B2GP-PLYP-D3(BJ)": 10.69, "CCSD(T)": 10.69}], "agreement": {"margin": 0.05, "all methods": {"on_each_member's_sign": {"agree": 3, "disagree": 0}, "on_each_pair's_order": {"agree": 3, "disagree": 0}}, "PBE0-D3(BJ) against ωB97M-V": {"on_each_member's_sign": {"agree": 3, "disagree": 0}, "on_each_pair's_order": {"agree": 3, "disagree": 0}, "mean_difference": 0.02, "mean_absolute_difference_as_percent_of_the_mean_size": 0.9, "mean_absolute_difference_in_changes_between_members_as_percent_of_their_mean_size": 5.0}, "r²SCAN-D4 against ωB97M-V": {"on_each_member's_sign": {"agree": 3, "disagree": 0}, "on_each_pair's_order": {"agree": 3, "disagree": 0}, "mean_difference": 0.0133, "mean_absolute_difference_as_percent_of_the_mean_size": 1.3, "mean_absolute_difference_in_changes_between_members_as_percent_of_their_mean_size": 6.1}, "B2GP-PLYP-D3(BJ) against ωB97M-V": {"on_each_member's_sign": {"agree": 3, "disagree": 0}, "on_each_pair's_order": {"agree": 3, "disagree": 0}, "mean_difference": 0.127, "mean_absolute_difference_as_percent_of_the_mean_size": 1.6, "mean_absolute_difference_in_changes_between_members_as_percent_of_their_mean_size": 4.2}, "CCSD(T) against ωB97M-V": {"on_each_member's_sign": {"agree": 3, "disagree": 0}, "on_each_pair's_order": {"agree": 3, "disagree": 0}, "mean_difference": 0.167, "mean_absolute_difference_as_percent_of_the_mean_size": 2.1, "mean_absolute_difference_in_changes_between_members_as_percent_of_their_mean_size": 4.5}}}, {"quantity": "the adiabatic electron affinity, in eV", "methods_and_checks": ["Single points in PySCF, in a triple-zeta basis with diffuse functions (quadruple zeta for CCSD(T)), on ωB97X-D3(BJ) structures, with a shared spin–orbit shift and, unless the value is vertical, zero-point energy. A member may never have been made. Each ion has the lowest form that any start reached. Other isomers weren't searched for, and may lie lower. The check that follows covers only the members that are marked as within it. On 36 measured adiabatic electron affinities of transition metals' compounds (mostly oxides and carbonyls, with only two halides), ωB97M-V is off by a mean of 0.20 eV (9.8%), which passes the limit of 12% that was set beforehand, as do its trends."], "members": [{"member": "ZrO", "note": "It's within the check. The methods disagree on the spin of ZrO: the triplet is lower in PBE0-D3(BJ) and r²SCAN-D4, by up to 0.09 eV. The relaxed ZrO is taken as the singlet in every method. In ωB97M-V, ZrO is a mixture of spins (⟨S²⟩ is 0.49, against 0.00 for a pure singlet), and no energy is corrected for that.", "ωB97M-V": 1.12, "PBE0-D3(BJ)": 1.13, "r²SCAN-D4": 1.08, "B2GP-PLYP-D3(BJ)": 1.08, "CCSD(T)": 1.2}, {"member": "ZrOF", "ωB97M-V": 1.48, "PBE0-D3(BJ)": 1.33, "r²SCAN-D4": 1.34, "B2GP-PLYP-D3(BJ)": 1.45, "CCSD(T)": 1.7}, {"member": "ZrOF2", "ωB97M-V": 1.54, "PBE0-D3(BJ)": 1.64, "r²SCAN-D4": 1.66, "B2GP-PLYP-D3(BJ)": 1.62, "CCSD(T)": 1.66}], "agreement": {"margin": 0.05, "all methods": {"on_each_member's_sign": {"agree": 3, "disagree": 0}, "on_each_pair's_order": {"agree": 2, "disagree": 0, "too_close_to_tell": 1}}, "PBE0-D3(BJ) against ωB97M-V": {"on_each_member's_sign": {"agree": 3, "disagree": 0}, "on_each_pair's_order": {"agree": 3, "disagree": 0}, "mean_difference": -0.0133, "mean_absolute_difference_as_percent_of_the_mean_size": 6.3, "mean_absolute_difference_in_changes_between_members_as_percent_of_their_mean_size": 59.5}, "r²SCAN-D4 against ωB97M-V": {"on_each_member's_sign": {"agree": 3, "disagree": 0}, "on_each_pair's_order": {"agree": 3, "disagree": 0}, "mean_difference": -0.02, "mean_absolute_difference_as_percent_of_the_mean_size": 7.2, "mean_absolute_difference_in_changes_between_members_as_percent_of_their_mean_size": 61.9}, "B2GP-PLYP-D3(BJ) against ωB97M-V": {"on_each_member's_sign": {"agree": 3, "disagree": 0}, "on_each_pair's_order": {"agree": 3, "disagree": 0}, "mean_difference": 0.00333, "mean_absolute_difference_as_percent_of_the_mean_size": 3.6, "mean_absolute_difference_in_changes_between_members_as_percent_of_their_mean_size": 28.6}, "CCSD(T) against ωB97M-V": {"on_each_member's_sign": {"agree": 3, "disagree": 0}, "on_each_pair's_order": {"agree": 2, "disagree": 0, "too_close_to_tell": 1}, "mean_difference": 0.14, "mean_absolute_difference_as_percent_of_the_mean_size": 10.1, "mean_absolute_difference_in_changes_between_members_as_percent_of_their_mean_size": 33.3}}}, {"quantity": "the peak of the total cross section for ionisation by electrons, in Å²", "methods_and_checks": ["The binary-encounter-Bethe (BEB) model, on PySCF's Hartree–Fock orbitals with its threshold moved to DFT's ionisation energy, or on G₀W₀'s levels from ωB97X-D3(BJ). Both have core potentials beyond Ne. On 1 measured peak cross section of a transition metal's compound, BEB on Hartree–Fock's levels is off by 0.30 Å² (2.0%), but that is too few to judge."], "members": [{"member": "ZrO", "note": "The methods disagree on the spin of ZrO: the triplet is lower in PBE0-D3(BJ) and r²SCAN-D4, by up to 0.09 eV. The relaxed ZrO is taken as the singlet in every method. In ωB97M-V, ZrO is a mixture of spins (⟨S²⟩ is 0.49, against 0.00 for a pure singlet), and no energy is corrected for that.", "BEB on Hartree–Fock's levels": 7.35, "BEB on G₀W₀'s levels": 7.66}, {"member": "ZrOF", "BEB on Hartree–Fock's levels": 6.75, "BEB on G₀W₀'s levels": 7.91}, {"member": "ZrOF2", "BEB on Hartree–Fock's levels": 7.08, "BEB on G₀W₀'s levels": 8.35}], "agreement": {"BEB on G₀W₀'s levels against BEB on Hartree–Fock's levels": {"on_each_member's_sign": {"agree": 3, "disagree": 0}, "on_each_pair's_order": {"agree": 1, "disagree": 2}, "mean_difference": 0.913, "mean_absolute_difference_as_percent_of_the_mean_size": 12.9, "mean_absolute_difference_in_changes_between_members_as_percent_of_their_mean_size": 160.0}}}, {"quantity": "the mean static electronic polarisability, in Å³", "methods_and_checks": ["ωB97M-V without its VV10 term, in PySCF, with all electrons in x2c-TZVPPall and diffuse functions. The polarisability is the electronic part alone, from the dipole in small static fields. The check that follows covers only the members that are marked as within it. On 16 measured polarisabilities (of hydrides, halides, three metallocenes and OsO4), ωB97M-V is off by a mean of 0.31 Å³ (3.6%), which passes the limit of 6% that was set beforehand, as do its trends."], "members": [{"member": "ZrO", "note": "The methods disagree on the spin of ZrO: the triplet is lower in PBE0-D3(BJ) and r²SCAN-D4, by up to 0.09 eV. The relaxed ZrO is taken as the singlet in every method. In ωB97M-V, ZrO is a mixture of spins (⟨S²⟩ is 0.49, against 0.00 for a pure singlet), and no energy is corrected for that.", "ωB97M-V": 14.7}, {"member": "ZrOF", "ωB97M-V": 14.0}, {"member": "ZrOF2", "ωB97M-V": 5.28}]}]}